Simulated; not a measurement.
{"formula": "Rb4AmO4", "space_group": "C2/m", "property": "relaxed structure and formation energy", "method": {"name": "r²SCAN+rVV10", "program": "dft", "known_error": "On compounds of Pa to Cm in our tests, with or without rVV10, it missed over 50 measured formation enthalpies by 0.07 to 0.08 eV per atom and 147 volumes by 2.2% on average."}, "notes": ["DFT took every step of the relaxation. No distortion of lower symmetry was looked for, except any that an order of spins or orbitals brings, so the crystal may be unstable against one.", "The values with spin–orbit coupling rest on a further run, with no atom moved and the spins started along c. All the others leave it out. With Pa to Cm we haven't tested the coupling's effect on the formation energy against measurement, and it can differ much between functionals and between programs.", "The hull is built from a list of measured and predicted phases of these elements, in the same method. Most of those were relaxed by a learned potential and then loosely by DFT, which in a few left the potential's cell as it was.", "In our tests the cohesive energies of Th to Cm missed by up to 1 eV per atom.", "The density takes Am's mass number as 243.", "The states at the Fermi level are averaged over about 0.1 eV.", "A label such as Rb1 counts that element's sites, in the structure's order.", "The formation energy is relative to bcc Rb, double hcp Am (antiferromagnetic in r²SCAN+rVV10, unlike the real metal) and O₂ molecules.", "Nearly all the compounds of Am from which the hull is built are copies of like elements' compounds, so a missing competing phase is likelier than usual.", "A partly filled 5f shell has several states in r²SCAN, and a calculation can end in one that is up to 0.1 eV per atom above the lowest, with another gap and another ranking of the magnetic orders. In our tests against measurement, r²SCAN bound trivalent americium too weakly, by about 0.8 eV for each Am atom, and tetravalent by 0.4. So it can make americium divalent where it really isn't.", "The moments on americium are the spins alone, without the orbital moment, which opposes the spin and is usually as large or larger. The real moments on americium, and their order, may be quite different, or they may vanish.", "Americium has no stable isotope, so this crystal is radioactive.", "r²SCAN+rVV10 can give a metal moments that are too large, or that the real one lacks, and can choose the wrong order."], "caution": "Some of these results are doubtful; see the notes after them.", "structure": {"cell": {"a": 12.908, "b": 3.624, "c": 11.516, "beta": 110.82}, "sites": [["Rb", "4i", 0.2211, 0, 0.8547], ["Rb", "4i", 0.4268, 0, 0.6954], ["Am", "2a", 0, 0, 0], ["O", "4i", 0.1275, 0, 0.1693], ["O", "4i", 0.4231, 0, 0.0633]], "relaxed_in": "r²SCAN+rVV10", "before_relaxation": {"source": "a guess, made by putting other elements into another crystal's structure, with its cell estimated from like compounds, by learned potentials and a fit to DFT's volumes", "space_group": "C2/m", "cell": {"a": 13.145, "b": 3.618, "c": 11.386, "beta": 110.14}, "sites": [["Rb", "4i", 0.225, 0, 0.8544], ["Rb", "4i", 0.4283, 0, 0.6913], ["Am", "2a", 0, 0, 0], ["O", "4i", 0.1235, 0, 0.1672], ["O", "4i", 0.4233, 0, 0.0656]]}}, "values": {"formation_energy_eV_per_atom": -1.894, "energy_above_hull_meV_per_atom": 17, "cohesive_energy_eV_per_atom": 3.82, "band_gap_eV": 0.0, "states_at_fermi_level_per_eV_per_atom": 0.33, "unenhanced_sommerfeld_coefficient_mJ_per_K2_per_mol_of_atoms": 0.79, "density_g_per_cm3": 4.28, "volume_Å3_per_atom": 27.97, "magnetic_order": "antiferromagnetic", "kind_of_order_is_decided_in_this_method": false, "net_moment_μB_per_formula_unit": 0.0, "formation_energy_with_spin_orbit_eV_per_atom": -1.947, "band_gap_with_spin_orbit_eV": 0.0, "states_at_fermi_level_with_spin_orbit_per_eV_per_atom": 0.37, "dimensions_of_bonding": 2, "is_polar": false, "nearest_neighbours_Å": {"Am–O": 2.06, "Rb–O": 2.64}, "neighbours": {"Rb1": "5 O (2 at 2.75, 1 at 2.85 and 2 at 2.98 Å)", "Rb2": "3 O (2 at 2.64 and 1 at 2.77 Å) [RbO₃, with angles of 69 and 87°]", "Am": "6 O (2 at 2.06 and 4 at 2.31 Å, the nearest two 180° apart) [AmO₆ octahedron, uneven bonds, angles 76 to 104°]", "O1": "1 Am at 2.06 Å and 4 Rb (2 at 2.64 and 2 at 2.75 Å)", "O2": "2 Am at 2.31 Å (104° apart) and 4 Rb (1 at 2.77, 1 at 2.85 and 2 at 2.98 Å)"}, "shortest_distances_of_other_pairs_Å": {"Rb–Rb": 3.62, "Am–Am": 3.62, "Rb–Am": 3.76}, "lowest_mixture_of_other_formulas": [{"formula": "Rb2AmO3", "space_group": "Fddd", "share_of_atoms": 0.667, "formation_energy_eV_per_atom": -2.305, "structure_is_by_analogy": true}, {"formula": "Rb2O", "space_group": "Fm-3m", "share_of_atoms": 0.333, "formation_energy_eV_per_atom": -1.123, "structure_is_from": "the Materials Project"}], "energy_above_that_mixture_meV_per_atom": 17}, "notes_on_the_results": {"notes": ["Through its 6 O, Am shares edges with 2 Am. That count leaves out Rb.", "The strongest bonds, judged by their lengths, form layers, and the shortest contact between those is Rb–Rb at 5.45 Å.", "Another structure of this formula, one built by analogy with a form of Rb₄CeO₄, in space group C2/m too but 25% smaller in volume, lies 9 meV per atom below the crystal. That structure has a formation energy of −1.903 eV per atom and 20.9 Å³ per atom, and is listed with 9 atoms in its primitive cell. On its own mesh of k-points, that structure's gap is zero in r²SCAN+rVV10 (a full calculation may find another magnetic order, and a gap that differs by about 1 eV).", "The relaxed crystal is itself among the listed phases, one built by analogy with a form of Rb₄PuO₄.", "The magnetic order is undecided, since the lowest states are too close to rank with confidence.", "r²SCAN puts the filled 5f levels of americium too high and the empty ones too low, which can close a gap. Such salts are usually insulators, so the real crystal may well have a gap."]}, "run_times": {"relaxation_and_ground_state": ["r²SCAN+rVV10 single point (9 atoms, 48 k-points, spin-polarised): 97 s on 4 vCPUs (Intel Xeon).", "r²SCAN+rVV10 single point, 12 runs (spin-polarised, light settings): from 21 s (9 atoms, 270 k-points) to 5.2 min (36 atoms, 72 k-points) on 16 vCPUs (Intel Xeon), summing to 18 min.", "r²SCAN+rVV10 relaxation, 6 runs (spin-polarised): from 85 s (9 atoms, 400 k-points, 2 steps) to 12 min (18 atoms, 256 k-points, 8 steps) on 16 vCPUs (Intel Xeon), summing to 27 min.", "r²SCAN+rVV10 single point with band energies (18 atoms, 256 k-points, bands at 156 k-points, spin-polarised): 9.0 min on 16 vCPUs (Intel Xeon).", "r²SCAN+rVV10 single point with density of states (18 atoms, 48 k-points, 384-point k-mesh for the density of states, spin-polarised): 91 s on 16 vCPUs (Intel Xeon).", "r²SCAN+rVV10+SOC single point with density of states (18 atoms, 48 k-points, 384-point k-mesh for the density of states): 7.3 min on 16 vCPUs (AMD EPYC).", "Together these used 17 vCPU-hours."]}}